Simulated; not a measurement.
{"formula": "Nb9Te8", "space_group": "P1", "property": "electric field gradients and quadrupole couplings", "method": {"name": "r²SCAN", "program": "dft", "known_error": "In our tests on 74 crystals, 83 quadrupole couplings of various elements lay typically 10% from the measured ones, and within 25% four times in five, though small ones can be far off."}, "notes": ["The gradients are for atoms at rest. Vzz is the tensor's principal value of largest size. A coupling is the size of eQVzz/h, for the isotope's tabulated quadrupole moment Q (Stone, IAEA, INDC(NDS)-0833, 2021). A site's number counts its element's sites in the structure's order.", "Spin–orbit coupling is left out, which can move the gradients at and beside Te. In our tests it moved some heavy elements' by next to nothing, and Bi's in Bi₂Se₃ by over half."], "caution": "Some of these results are doubtful; see the notes after them.", "structure": {"cell": {"a": 7.596, "b": 7.587, "c": 7.734, "alpha": 105.19, "beta": 105.59, "gamma": 91.16}, "sites": [["Nb", "1a", 0, 0, 0], ["Nb", "1a", 0.0127, 0.9935, 0.5685], ["Nb", "1a", 0.0663, 0.6753, 0.7466], ["Nb", "1a", 0.0684, 0.7036, 0.1887], ["Nb", "1a", 0.2411, 0.0706, 0.3614], ["Nb", "1a", 0.7213, 0.9115, 0.6713], ["Nb", "1a", 0.7652, 0.9228, 0.2186], ["Nb", "1a", 0.9319, 0.3158, 0.8193], ["Nb", "1a", 0.9427, 0.283, 0.3663], ["Te", "1a", 0.2068, 0.3535, 0.1673], ["Te", "1a", 0.2429, 0.3447, 0.6979], ["Te", "1a", 0.3228, 0.7883, 0.5585], ["Te", "1a", 0.3501, 0.8249, 0.066], ["Te", "1a", 0.6406, 0.1941, 0.489], ["Te", "1a", 0.6705, 0.1835, 0.9912], ["Te", "1a", 0.7552, 0.6401, 0.8729], ["Te", "1a", 0.7941, 0.6296, 0.387]], "relaxed_in": "r²SCAN", "starting_structure": "a guess, made by putting other elements into another crystal's structure, and relaxing or resizing it with learned potentials"}, "values": {"sites": {"Nb1": {"Vzz_1e21_V_per_m2": -11.9, "asymmetry": 0.53, "Vzz_axis": "at 37° to its shortest bond (to Nb)", "isotope": "93Nb", "quadrupole_coupling_size_MHz": 92.1, "highest_NQR_line_MHz": 15.0}, "Nb2": {"Vzz_1e21_V_per_m2": -11.5, "asymmetry": 0.38, "Vzz_axis": "at 42° to its shortest bond (to Nb)", "isotope": "93Nb", "quadrupole_coupling_size_MHz": 88.8, "highest_NQR_line_MHz": 14.6}, "Nb3": {"Vzz_1e21_V_per_m2": -6.54, "asymmetry": 0.26, "Vzz_axis": "at 79° to its shortest bond (to Te)", "isotope": "93Nb", "quadrupole_coupling_size_MHz": 50.6, "highest_NQR_line_MHz": 8.38}, "Nb4": {"Vzz_1e21_V_per_m2": -5.83, "asymmetry": 0.99, "isotope": "93Nb", "quadrupole_coupling_size_MHz": 45.1, "highest_NQR_line_MHz": 6.88}, "Nb5": {"Vzz_1e21_V_per_m2": -3.7, "asymmetry": 0.58, "Vzz_axis": "at 63° to its shortest bond (to Nb)", "isotope": "93Nb", "quadrupole_coupling_size_MHz": 28.7, "highest_NQR_line_MHz": 4.64}, "Nb6": {"Vzz_1e21_V_per_m2": 2.27, "asymmetry": 0.63, "Vzz_axis": "towards a neighbouring Te", "isotope": "93Nb", "quadrupole_coupling_size_MHz": 17.6, "highest_NQR_line_MHz": 2.83}, "Nb7": {"Vzz_1e21_V_per_m2": -1.57, "asymmetry": 0.82, "Vzz_axis": "at 88° to its shortest bond (to Nb)", "isotope": "93Nb", "quadrupole_coupling_size_MHz": 12.2, "highest_NQR_line_MHz": 1.91}, "Nb8": {"Vzz_1e21_V_per_m2": -7.92, "asymmetry": 0.02, "Vzz_axis": "at 88° to its shortest bond (to Te)", "isotope": "93Nb", "quadrupole_coupling_size_MHz": 61.3, "highest_NQR_line_MHz": 10.2}, "Nb9": {"Vzz_1e21_V_per_m2": -5.75, "asymmetry": 0.68, "Vzz_axis": "towards a neighbouring Te", "isotope": "93Nb", "quadrupole_coupling_size_MHz": 44.5, "highest_NQR_line_MHz": 7.14}, "Te1": {"Vzz_1e21_V_per_m2": -10.8, "asymmetry": 0.11}, "Te2": {"Vzz_1e21_V_per_m2": -5.85, "asymmetry": 0.8}, "Te3": {"Vzz_1e21_V_per_m2": -9.74, "asymmetry": 0.27}, "Te4": {"Vzz_1e21_V_per_m2": -7.12, "asymmetry": 0.96}, "Te5": {"Vzz_1e21_V_per_m2": -8.19, "asymmetry": 0.26}, "Te6": {"Vzz_1e21_V_per_m2": -7.42, "asymmetry": 0.48}, "Te7": {"Vzz_1e21_V_per_m2": -10.1, "asymmetry": 0.92}, "Te8": {"Vzz_1e21_V_per_m2": 9.89, "asymmetry": 0.94}}}, "ground_state": {"method": "r²SCAN", "program": "dft", "energy_above_hull_meV_per_atom": 0, "magnetic_order": "none"}, "notes_on_the_results": {"notes": ["By Löwdin's projections, Nb1's d orbitals hold 4.35 electrons, and dxy + dx²−y² − (dxz + dyz)/2 − dz² is −0.16, with z along the axis of Vzz; Nb2's d orbitals hold 4.33 electrons, and dxy + dx²−y² − (dxz + dyz)/2 − dz² is −0.17, with z along the axis of Vzz; Nb8's d orbitals hold 4.42 electrons, and dxy + dx²−y² − (dxz + dyz)/2 − dz² is −0.18, with z along the axis of Vzz. These counts move charge from anions to cations, so they compare only between sites with like neighbours, and to about 0.03 electron. A positive imbalance makes Vzz more positive, but uneven p orbitals, which aren't counted, often outweigh it.", "At Te1, Te2, Te3, Te4, Te5, Te6, Te7 and Te8, a coarser mesh of k-points may change the gradient by up to a quarter, or by 0.04 × 10²¹ V/m² where it is small.", "Where the asymmetry is near 1, Vzz's sign and axis say little."]}, "run_times": {"this_property": ["r²SCAN single point with electric field gradients, 2 runs (17 atoms): 58 s (240 k-points) and 2.2 min (486 k-points) on 16 vCPUs (AMD EPYC).", "r²SCAN single point (17 atoms, 240 k-points): 1.7 min on 16 vCPUs (AMD EPYC).", "Together these used 79 vCPU-minutes."]}}